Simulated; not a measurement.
{"material": "amorphous SiO₂/largely crystalline HfO₂ with an oxide layer of 50% In and 50% Li", "family": "dipole layers between amorphous silica and largely crystalline hafnia", "design": {"dopant": "Li", "codopant": "In", "share": 50}, "added_cations_1e14_per_cm2": {"In": 3.63, "Li": 3.63}, "method": "Learned potentials made this structure. NEP89 quenched the two films, and PET-MAD relaxed them, and then, with every mass set to 25 u, melted the middle of the stack at 5000 K, held it at 3200 K for 4.5 ps, cooled it to 1400 K in 9 ps and then to 100 K, and relaxed it. r²SCAN at 500 eV (PAW, Γ point, dipole correction) then relaxed it for up to 12 steps, towards 0.12 eV/Å. Atoms tagged 0 stayed where the potentials put them, and those tagged 2 moved as one body. The undoped stacks' and crystalline oxides' values were calculated beforehand in the DFT code, with the same PAW files. A threshold shift is the vacuum step of a blank, which is the same stack with a layer of HfO₂, less this stack's.", "check_against_measurements": "This method missed its check: for six elements, differences between mean shifts were 0.32 V off, where 0.25 was allowed and predicting no change gives 0.44. That supports a large change's direction, and not its size. The other quantities are unchecked. No measured shift was compared for In. No measured shift was compared for Li.", "limits": "There is no silicon channel, gate metal or fixed charge, and the layer was put at the interface by hand. The potentials have no explicit long-range electrostatics. PET-MAD's energies favour large dipoles more than r²SCAN's do, so it probably exaggerates differences between layers. The slab's free faces can set its gap. The melt's height is fixed by an assumed volume for each oxide, which the added thickness mostly repeats.", "note": "This is one small glass. Its step scatters from glass to glass by 0.6 to 1.2 V, depending on the layer, so only the mean of many is a prediction. A state's shares are as the DFT code divides it among the atoms, and another division would give other shares.", "zero_of_the_shifts": "The blank only adds HfO₂ to HfO₂, which should shift nothing, yet its vacuum step lies 0.26 ± 0.05 V from that of the stack with no layer, for an unknown cause. So the zero of these shifts is unsure by about that much, and those from the blank were mostly more negative than the measured ones.", "threshold_shift_of_all_cells_V": {"mean": -0.662, "standard_error": 0.074, "cells": 127, "mean_from_the_stack_with_no_layer": -0.394}, "r2SCAN": {"vacuum_step_hafnia_less_silica_eV": -0.994, "slab_gap_eV": 3.162, "highest_filled_state_shares": {"Si": 0.01, "O": 0.95, "Hf": 0.03, "Li": 0.0, "In": 0.02}, "lowest_empty_state_shares": {"Si": 0.03, "O": 0.54, "Hf": 0.08, "Li": 0.01, "In": 0.35}, "threshold_shift_V": -0.785, "largest_force_left_eV_per_angstrom": 0.047, "dopants": {"In": {"effective_coordination_number": 4.02, "oxygen_bond_angstrom": 2.08, "share_of_its_oxygens_on_Si": 0.47, "share_of_its_oxygens_on_Hf": 0.67}, "Li": {"effective_coordination_number": 3.56, "oxygen_bond_angstrom": 2.007, "share_of_its_oxygens_on_Si": 0.56, "share_of_its_oxygens_on_Hf": 0.56}}, "Si_O_Si_bridges": 43, "oxygens_on_one_Si": 10, "O_O_bonds": 0}, "structure_from_the_learned_potentials": {"cell_angstrom": [10.5, 10.5, 28.0], "elements": "Si O O Si O O O O O O O O O O Si O O O O Si O Si O Si O O O Si O O Si O Si Si O O O O O Si O O Si Si Si Si Si O O O O O O Si Si O O O Si Si Si Si O O O O O O Si Si O O O O O Hf O O Hf Hf O O O Hf Hf O Hf O Hf O O Hf O O O O O O O O O O Hf Hf O Hf O Hf Hf Hf O O Hf O O O O O O O O Hf O O O O O O Hf O O Hf O Hf Hf O Hf O Hf Hf Hf O O O O Li O O O O In Li In Li In O O In O Li", "tags": "0110000011001011011111110101001001100110111010111110011011000011000001101222211212122212221112222212212111211111211122111211212112221111222121221111111111111111", "positions_angstrom": [[5.218, 5.362, 7.951], [2.142, 6.197, 10.772], [8.061, 4.648, 9.545], [4.324, 3.213, 6.062], [1.137, 1.319, 5.878], [6.629, 0.207, 6.08], [0.399, 10.289, 8.032], [4.559, 6.758, 7.392], [2.43, 3.684, 10.121], [10.374, 9.073, 14.077], [2.836, 3.386, 5.42], [2.194, 7.564, 6.608], [0.988, 8.312, 9.826], [7.838, 1.337, 8.197], [1.335, 2.836, 9.284], [10.112, 6.089, 9.988], [4.456, 1.588, 6.191], [8.895, 9.094, 9.518], [4.567, 7.052, 11.756], [9.192, 2.136, 12.138], [5.225, 5.529, 9.546], [4.786, 9.502, 9.313], [4.175, 9.911, 10.72], [7.168, 1.162, 14.456], [0.028, 6.51, 5.459], [9.006, 1.505, 10.637], [10.154, 7.907, 7.613], [0.712, 6.976, 10.71], [5.563, 3.87, 5.186], [4.366, 4.037, 7.484], [1.384, 1.098, 11.687], [4.326, 9.26, 6.239], [7.028, 4.199, 5.888], [9.556, 4.898, 9.06], [0.321, 7.477, 12.175], [3.38, 8.829, 8.604], [7.637, 2.713, 6.096], [6.128, 8.508, 9.481], [7.517, 10.143, 14.939], [1.472, 2.885, 6.156], [1.723, 4.34, 12.667], [6.922, 0.115, 10.441], [7.456, 9.062, 10.334], [0.607, 7.782, 6.29], [2.525, 4.718, 11.361], [0.201, 0.11, 6.41], [7.609, 1.422, 9.809], [6.613, 5.158, 11.659], [0.261, 2.012, 12.46], [8.229, 1.429, 13.238], [7.689, 8.405, 11.766], [1.792, 2.91, 7.748], [9.182, 0.542, 6.099], [5.168, 5.694, 11.18], [7.501, 4.054, 10.928], [9.522, 5.233, 7.509], [6.704, 2.693, 10.393], [1.354, 1.432, 10.076], [10.381, 8.952, 8.845], [7.81, 1.194, 6.596], [5.103, 0.162, 6.632], [3.623, 8.076, 7.178], [10.406, 3.565, 9.366], [8.67, 3.67, 11.983], [5.194, 0.178, 8.24], [0.514, 9.245, 5.575], [6.644, 5.122, 7.183], [0.252, 3.848, 5.683], [9.777, 5.136, 5.922], [0.943, 8.834, 12.912], [2.882, 1.378, 12.284], [8.309, 4.967, 5.2], [7.192, 7.086, 18.019], [5.498, 8.561, 20.99], [5.5, 5.842, 20.805], [2.002, 7.096, 22.387], [2.001, 5.843, 20.805], [8.981, 9.607, 17.19], [8.926, 5.981, 18.716], [5.496, 1.841, 22.378], [5.791, 4.66, 17.049], [3.747, 0.548, 22.743], [3.849, 9.972, 19.004], [7.248, 9.679, 21.275], [0.249, 4.434, 21.293], [1.996, 3.316, 20.996], [4.165, 7.302, 13.89], [7.245, 2.988, 22.813], [8.995, 1.841, 22.381], [8.998, 3.319, 21.0], [4.115, 4.511, 11.652], [3.427, 3.495, 17.535], [1.949, 8.059, 17.393], [7.247, 8.243, 22.809], [1.992, 0.592, 20.792], [9.002, 5.847, 20.811], [8.995, 0.594, 20.792], [2.0, 8.563, 20.989], [2.048, 5.04, 17.204], [0.246, 2.988, 22.814], [5.497, 0.59, 20.791], [1.852, 2.412, 17.91], [3.748, 4.431, 21.285], [3.757, 8.8, 17.205], [10.437, 7.209, 18.637], [5.51, 5.941, 18.707], [3.75, 8.244, 22.808], [1.855, 6.49, 18.608], [7.423, 3.235, 17.428], [0.256, 3.591, 17.342], [3.916, 7.127, 18.703], [7.205, 1.841, 18.8], [5.499, 7.095, 22.388], [4.948, 7.513, 16.112], [3.982, 4.527, 19.152], [4.845, 2.032, 17.529], [7.245, 0.546, 22.748], [3.752, 5.799, 22.76], [7.805, 7.471, 15.256], [9.382, 2.163, 17.609], [5.679, 9.986, 17.006], [3.749, 9.679, 21.271], [7.232, 4.661, 19.202], [3.444, 3.239, 15.466], [7.249, 5.8, 22.765], [0.15, 4.685, 19.11], [8.999, 8.566, 20.997], [0.218, 10.152, 19.167], [8.987, 0.462, 18.671], [5.499, 3.315, 20.994], [0.256, 5.8, 22.768], [1.995, 1.841, 22.38], [5.291, 5.691, 13.952], [5.599, 0.546, 18.729], [7.287, 8.813, 16.73], [7.212, 2.244, 15.675], [0.25, 9.681, 21.273], [0.244, 0.546, 22.748], [9.001, 7.098, 22.394], [2.078, 4.509, 14.623], [7.248, 4.433, 21.29], [0.866, 10.084, 11.847], [3.746, 2.989, 22.809], [0.253, 8.244, 22.807], [0.438, 3.844, 15.409], [1.869, 0.667, 18.929], [8.84, 4.709, 17.125], [5.22, 8.969, 13.785], [7.234, 9.804, 19.138], [2.567, 8.654, 13.027], [8.394, 8.708, 13.64], [3.216, 8.136, 10.954], [4.343, 1.272, 15.579], [4.077, 2.562, 11.162], [4.193, 10.296, 12.739], [5.592, 1.264, 13.904], [2.53, 6.367, 14.626], [6.4, 5.983, 15.551], [3.153, 10.211, 15.927], [0.246, 8.85, 17.707]]}, "structure_after_r2SCAN": {"cell_angstrom": [10.5, 10.5, 28.0], "elements": "Si O O Si O O O O O O O O O O Si O O O O Si O Si O Si O O O Si O O Si O Si Si O O O O O Si O O Si Si Si Si Si O O O O O O Si Si O O O Si Si Si Si O O O O O O Si Si O O O O O Hf O O Hf Hf O O O Hf Hf O Hf O Hf O O Hf O O O O O O O O O O Hf Hf O Hf O Hf Hf Hf O O Hf O O O O O O O O Hf O O O O O O Hf O O Hf O Hf Hf O Hf O Hf Hf Hf O O O O Li O O O O In Li In Li In O O In O Li", "tags": "0110000011001011011111110101001001100110111010111110011011000011000001101222211212122212221112222212212111211111211122111211212112221111222121221111111111111111", "positions_angstrom": [[5.218, 5.362, 7.951], [2.161, 6.235, 10.715], [8.058, 4.692, 9.531], [4.324, 3.213, 6.062], [1.137, 1.319, 5.878], [6.629, 0.207, 6.08], [0.399, 10.289, 8.032], [4.559, 6.758, 7.392], [2.459, 3.715, 10.088], [10.394, 9.12, 14.069], [2.836, 3.386, 5.42], [2.194, 7.564, 6.608], [0.997, 8.34, 9.823], [7.838, 1.337, 8.197], [1.344, 2.866, 9.283], [10.115, 6.125, 9.988], [4.456, 1.588, 6.191], [8.893, 9.108, 9.497], [4.567, 7.086, 11.711], [9.214, 2.199, 12.104], [5.23, 5.521, 9.543], [4.782, 9.513, 9.311], [4.171, 9.956, 10.703], [7.149, 1.279, 14.392], [0.028, 6.51, 5.459], [9.029, 1.541, 10.616], [10.154, 7.907, 7.613], [0.726, 7.004, 10.704], [5.563, 3.87, 5.186], [4.366, 4.037, 7.484], [1.388, 1.135, 11.68], [4.326, 9.26, 6.239], [7.028, 4.199, 5.888], [9.561, 4.928, 9.065], [0.36, 7.51, 12.171], [3.38, 8.829, 8.604], [7.637, 2.713, 6.096], [6.128, 8.529, 9.481], [7.506, 10.269, 14.885], [1.472, 2.885, 6.156], [1.682, 4.409, 12.596], [6.942, 0.139, 10.445], [7.46, 9.084, 10.321], [0.607, 7.782, 6.29], [2.532, 4.76, 11.315], [0.201, 0.11, 6.41], [7.625, 1.442, 9.807], [6.614, 5.18, 11.653], [0.276, 2.064, 12.447], [8.232, 1.514, 13.191], [7.724, 8.43, 11.749], [1.792, 2.91, 7.748], [9.182, 0.542, 6.099], [5.172, 5.716, 11.176], [7.508, 4.089, 10.911], [9.522, 5.233, 7.509], [6.726, 2.717, 10.386], [1.362, 1.463, 10.07], [10.381, 8.952, 8.845], [7.81, 1.194, 6.596], [5.103, 0.162, 6.632], [3.623, 8.076, 7.178], [10.421, 3.604, 9.378], [8.708, 3.734, 11.941], [5.194, 0.178, 8.24], [0.514, 9.245, 5.575], [6.644, 5.122, 7.183], [0.252, 3.848, 5.683], [9.777, 5.136, 5.922], [0.963, 8.88, 12.902], [2.881, 1.424, 12.276], [8.309, 4.967, 5.2], [7.179, 7.262, 17.962], [5.486, 8.764, 20.874], [5.487, 6.044, 20.69], [1.989, 7.299, 22.271], [1.988, 6.045, 20.69], [8.982, 9.807, 17.076], [8.918, 6.167, 18.607], [5.484, 2.043, 22.263], [5.77, 4.815, 16.961], [3.734, 0.75, 22.628], [3.819, 10.159, 18.877], [7.235, 9.881, 21.16], [0.236, 4.636, 21.177], [1.983, 3.519, 20.881], [4.198, 7.375, 13.848], [7.232, 3.191, 22.697], [8.983, 2.044, 22.266], [8.986, 3.522, 20.884], [4.111, 4.544, 11.652], [3.406, 3.68, 17.422], [1.937, 8.216, 17.246], [7.235, 8.445, 22.694], [1.979, 0.795, 20.676], [8.99, 6.05, 20.696], [8.982, 0.797, 20.677], [1.988, 8.766, 20.873], [2.032, 5.211, 17.058], [0.234, 3.19, 22.699], [5.484, 0.793, 20.676], [1.836, 2.601, 17.808], [3.736, 4.634, 21.17], [3.742, 8.968, 17.091], [10.421, 7.394, 18.502], [5.483, 6.124, 18.6], [3.737, 8.447, 22.692], [1.836, 6.665, 18.48], [7.401, 3.41, 17.342], [0.233, 3.768, 17.234], [3.89, 7.315, 18.602], [7.18, 2.011, 18.691], [5.487, 7.297, 22.272], [4.929, 7.624, 16.042], [3.957, 4.714, 19.037], [4.806, 2.194, 17.425], [7.232, 0.749, 22.632], [3.739, 6.002, 22.645], [7.838, 7.611, 15.247], [9.366, 2.353, 17.531], [5.659, 10.135, 16.912], [3.737, 9.882, 21.156], [7.222, 4.838, 19.092], [3.406, 3.397, 15.355], [7.237, 6.002, 22.65], [0.149, 4.883, 18.99], [8.987, 8.768, 20.882], [0.213, 10.33, 19.043], [8.988, 0.642, 18.562], [5.486, 3.518, 20.878], [0.244, 6.003, 22.653], [1.982, 2.043, 22.264], [5.285, 5.741, 13.93], [5.582, 0.717, 18.616], [7.289, 8.988, 16.691], [7.179, 2.374, 15.599], [0.238, 9.884, 21.158], [0.231, 0.749, 22.633], [8.989, 7.3, 22.278], [2.031, 4.656, 14.541], [7.236, 4.636, 21.175], [0.85, 10.13, 11.836], [3.734, 3.191, 22.694], [0.241, 8.446, 22.692], [0.377, 4.01, 15.303], [1.863, 0.834, 18.812], [8.817, 4.891, 17.015], [5.296, 9.01, 13.682], [7.226, 9.978, 19.014], [2.593, 8.735, 12.979], [8.402, 8.823, 13.615], [3.207, 8.189, 10.944], [4.312, 1.467, 15.468], [4.086, 2.6, 11.179], [4.2, 10.352, 12.728], [5.587, 1.367, 13.814], [2.495, 6.507, 14.498], [6.449, 6.125, 15.477], [3.185, 10.336, 15.731], [0.23, 9.025, 17.536]]}, "run_times": ["melt and quench of 2 cells with the learned potential PET-MAD, 64 runs (160 atoms): 4,083 to 8,524 s each on 4 vCPUs (AMD EPYC).", "r²SCAN relaxation, 127 runs (160 atoms): 105 to 904 s each on 16 vCPUs (AMD EPYC, Intel Xeon).", "HSE06 single point, 4 runs (160 atoms): 442 to 1,433 s each on 16 vCPUs (AMD EPYC, Intel Xeon)."]}